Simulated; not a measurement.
{"formula": "K2CdSbH", "space_group": "P2_1/m", "property": "refractive index and optical absorption", "method": {"name": "r²SCAN+rVV10 by independent particles, moved to HSE06's gap, without excitons, local fields, phonons or spin–orbit coupling", "program": "dft", "known_error": "In our tests on 54 crystals with direct gaps over 1.2 eV, it missed the refractive index measured below the gap by 3% on average, while Abbe numbers were about a quarter too high, and absorption near the edge was often only half the measured."}, "notes": ["If p, d or f levels of Sb form a band edge, spin–orbit coupling mixes them, which can brighten a weak or forbidden transition, though not one that parity forbids, and can shrink the spread between polarisations.", "The onsets share the error of HSE06's gap. In our tests on 150 semiconductors to which it gave 1 to 4 eV, HSE06 missed the measured gap by 0.3 eV on average, and was up to about 1 eV too narrow in ionic ones.", "Coordinates of k are in the reciprocal axes of the conventional cell.", "The remaining notes are on the crystal's structure and ground state.", "The gap in r²SCAN+rVV10 is typically 20 to 30% too narrow, by our tests."], "caution": "Some of these results are doubtful; see the notes after them.", "values": {"refractive_index_at_long_wavelengths": 2.57, "electronic_permittivity": 6.6, "refractive_index_at_589_nm": 3.08, "refractive_index_at_589_nm_by_polarisation": {"at 43° from a": 2.64, "at 25° from c": 3.09, "along b": 3.47}, "birefringence_at_long_wavelengths": 0.413, "birefringence_at_589_nm": 0.826, "abbe_number": null, "onset_of_direct_absorption_at_1_per_μm_eV": 1.75, "onset_above_band_gap_eV": 0.23, "onset_of_direct_absorption_at_10_per_μm_eV": 2.43, "direct_absorption_at_589_nm_per_μm": 2.3, "efficiency_of_an_ideal_solar_cell_0.5_μm_thick_by_direct_absorption_percent": 24.3}, "structure": {"cell": {"a": 7.424, "b": 4.794, "c": 8.306, "beta": 107.92}, "sites": [["K", "2e", 0.1242, 0.25, 0.3682], ["K", "2e", 0.2511, 0.25, 0.9509], ["Cd", "2e", 0.5795, 0.25, 0.6773], ["Sb", "2e", 0.6364, 0.25, 0.3273], ["H", "2e", 0.8307, 0.25, 0.8356]], "relaxed_in": "r²SCAN+rVV10", "starting_structure": "a calculated one from the Alexandria database"}, "ground_state": {"method": "r²SCAN+rVV10", "program": "dft", "energy_above_hull_meV_per_atom": 2, "magnetic_order": "none"}, "notes_on_the_results": {"notes": ["Every transition is moved up by 0.30 eV, which makes the least direct gap 1.56 eV, as in HSE06. The band gap in HSE06 is 1.51 eV, and without phonons nothing is absorbed between the two.", "The transition across r²SCAN+rVV10's least direct gap, at the zone-boundary point k = (0.5, 0, 0), is forbidden or nearly so: its Kane energy 2|p|²/m is under 0.01 eV. The first transition at that point whose mean Kane energy is 1 eV or more lies 0.83 eV higher.", "Some polarisation reaches 1 per μm at 1.59 eV, and at 2.43 eV all of them do, a spread of 0.83 eV. The first polarisation lies along b and the last at 43° from a, 90° apart.", "Up to 9 eV, the mean ε₂, smoothed by 0.1 eV, has peaks of 9.5 at 3.0 eV and 9.5 at 4.2 eV.", "Light of 589 nm lies above the direct gap, so the index there is the real part of a complex one, which we haven't tested and which can change fast with the wavelength. The mean index rises by 0.6631 from 656 to 486 nm, for an Abbe number of 3.1, which doesn't count, since the crystal absorbs at or near those wavelengths.", "Sunlight (AM1.5G) offers 28.5 mA/cm² above the band gap of 1.51 eV, of which a film 500 nm thick on a mirror, with no reflection at its front, absorbs 21.8. With only the radiative loss of a perfect absorber with that gap, a film's efficiency would be 24.3%.", "Spin–orbit coupling, which is left out, narrows the least direct gap by 0.10 eV, and may move the onsets by as much."]}, "run_times": {"this_property": ["HSE06 single point with band energies (10 atoms, 54 k-points, bands at 4 k-points): 24 s on 16 vCPUs (Intel Xeon).", "r²SCAN+rVV10 single point with independent-particle optics (10 atoms, 60 k-points, 30-point k-mesh for the optics, 105 bands, k·p interpolation between the k-points): 55 s on 4 vCPUs (Intel Xeon).", "r²SCAN+rVV10 single point with independent-particle optics (10 atoms, 60 k-points, 1 k-point for the optics, 16 empty bands): 27 s on 4 vCPUs (Intel Xeon).", "Together these used 12 vCPU-minutes."]}}